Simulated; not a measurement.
{"formula": "TaNbPd2", "space_group": "Pmmm", "property": "plasma frequency and Fermi velocity", "method": {"name": "r²SCAN", "program": "The DFT code and BoltzTraP2 26.3.1", "known_error": "In our tests on 28 metals, its plasma frequencies missed the measured ones by 13% in the median and were mostly too high, most of all in the magnets Fe and FeSn, at 1.7 and 2.6 times the measured."}, "notes": ["BoltzTraP2 interpolated the bands from 520 irreducible k-points. The sums over the Fermi surface are at 300 K, without spin–orbit coupling. The plasma frequency is Drude's, unscreened. All electrons are taken to have one mean free path λ, which isn't calculated. Correlations that make electrons heavier are left out."], "values": {"plasma_frequency_eV": 6.17, "rms_fermi_velocity_1e5_m_per_s": 5.49, "resistivity_times_mean_free_path_1e-16_ohm_m2": 7.73, "lowest_plasma_frequency_eV": 6.04, "highest_plasma_frequency_eV": 6.39, "resistivity_times_mean_free_path_along_best_axis_1e-16_ohm_m2": 7.55, "resistivity_times_mean_free_path_along_worst_axis_1e-16_ohm_m2": 7.88}, "structure": {"cell": {"a": 2.798, "b": 4.105, "c": 5.597}, "sites": [["Ta", "1a", 0, 0, 0], ["Nb", "1c", 0, 0, 0.5], ["Pd", "2t", 0.5, 0.5, 0.2488]], "relaxed_in": "r²SCAN", "starting_structure": "a calculated one from the Alexandria database"}, "ground_state": {"method": "r²SCAN", "program": "dft", "energy_above_hull_meV_per_atom": 65, "magnetic_order": "none"}, "notes_on_the_results": {"notes": ["The plasma frequency is 6.39 eV along b, 6.06 along a and 6.04 along c, with a root mean square of 6.17. On their own k-mesh, these sums have 0.78 states per eV and atom at the Fermi level.", "The resistivity times λ is 7.55 × 10⁻¹⁶ Ω m² along a, 7.77 along b and 7.88 along c, with a harmonic mean of 7.73."]}, "run_times": {"this_property": ["r²SCAN single point with band energies, 3 runs (4 atoms, 672 k-points): from 10 s (bands at 192 k-points) to 17 s (bands at 520 k-points) on 4 vCPUs (AMD EPYC), summing to 41 s.", "BoltzTraP2, band interpolation and Boltzmann transport, 2 runs (4 atoms, 6 bands): 13 s (192 irreducible k-points) and 13 s (520 irreducible k-points) on 4 vCPUs (Intel Xeon).", "Together these used 4.5 vCPU-minutes."]}}